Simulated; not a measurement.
{"formula": "RbK(BH4)2", "space_group": "R-3m", "property": "effective masses", "method": {"name": "r²SCAN without spin–orbit coupling or phonons, as the bare bands' conductivity masses, averaged over each edge's carriers at 300 K", "program": "The DFT code and BoltzTraP2 26.3.1", "known_error": "We have no test on bands as narrow as its holes', whose masses depend strongly on the functional, and whose real carriers often hop as small polarons, while in our tests the electrons' masses of 12 semiconductors were 8% off HSE06's."}, "notes": ["A carrier's mass is the harmonic mean over directions.", "The distance to the next band is the least at one k-point, among the states within 0.1 eV of the edge.", "Coordinates of k are in the reciprocal axes of the conventional cell.", "The remaining notes are on the crystal's structure and ground state.", "The gap in r²SCAN is typically 20 to 30% too narrow, by our tests."], "structure": {"cell": {"a": 4.841, "c": 22.792}, "sites": [["Rb", "3a", 0, 0, 0], ["K", "3b", 0, 0, 0.5], ["B", "6c", 0, 0, 0.2447], ["H", "6c", 0, 0, 0.1909], ["H", "18h", 0.1375, 0.8625, 0.2628]], "relaxed_in": "r²SCAN", "starting_structure": "a calculated one, made by putting other elements into a structure from the Materials Project or the Crystallography Open Database and relaxing it with the learned potential PET-OMat"}, "values": {"electron_mass_mₑ": 0.63, "electron_masses_by_direction_mₑ": {"in the ab plane": 0.63, "along c": 0.62}, "electron_density_of_states_mass_mₑ": 1.4, "effective_density_of_conduction_states_at_300_K_per_cm3": 4.3e+19, "conduction_bottom_at": "zone-boundary point k = (0, 0.5, 1)", "distance_to_the_next_conduction_band_eV": 1.26, "hole_mass_mₑ": 5.9, "hole_masses_by_direction_mₑ": {"in the ab plane": 5.1, "along c": 8.7}, "hole_density_of_states_mass_mₑ": 8.8, "effective_density_of_valence_states_at_300_K_per_cm3": 6.6e+20, "valence_top_at": "Γ", "distance_to_the_next_valence_band_eV": 0.0}, "ground_state": {"method": "r²SCAN", "program": "dft", "energy_above_hull_meV_per_atom": 1, "magnetic_order": "none"}, "run_times": {"this_property": ["r²SCAN single point with band energies (12 atoms, 64 k-points, bands at 48 k-points): 7 s on 4 vCPUs (Intel Xeon).", "r²SCAN single point with band energies, 4 runs (12 atoms, 64 k-points): from 4 s (bands at 233 k-points) to 7 s (bands at 320 k-points) on 16 vCPUs (AMD EPYC), summing to 20 s.", "BoltzTraP2, band interpolation and Boltzmann transport (12 atoms, 6 bands, 493 irreducible k-points): 6 s on 4 vCPUs (AMD EPYC).", "Together these used 6.2 vCPU-minutes."]}}